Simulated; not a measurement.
{"material": "amorphous SiO₂/largely crystalline HfO₂ with an oxide layer of 50% Dy and 50% Ta", "family": "dipole layers between amorphous silica and largely crystalline hafnia", "design": {"dopant": "Ta", "codopant": "Dy", "share": 50}, "added_cations_1e14_per_cm2": {"Dy": 3.63, "Ta": 3.63}, "method": "Learned potentials made this structure. NEP89 quenched the two films, and PET-MAD relaxed them, and then, with every mass set to 25 u, melted the middle of the stack at 5000 K, held it at 3200 K for 4.5 ps, cooled it to 1400 K in 9 ps and then to 100 K, and relaxed it. r²SCAN in our DFT code at 500 eV (PAW, Γ point, dipole correction) then relaxed it for up to 12 steps, towards 0.12 eV/Å. Atoms tagged 0 stayed where the potentials put them, and those tagged 2 moved as one body. The undoped stacks' and crystalline oxides' values were calculated beforehand in our DFT code, with the same PAW files. A threshold shift is the vacuum step of a blank, which is the same stack with a layer of HfO₂, less this stack's. The learned potential is poor for open 4f shells, so it melted Y in place of Dy, and only the DFT relaxation tells the two apart. There Dy is trivalent, with its 4f electrons held in the core, so their levels are left out of the gap.", "check_against_measurements": "This method missed its check: for six elements, differences between mean shifts were 0.32 V off, where 0.25 was allowed and predicting no change gives 0.44. That supports a large change's direction, and not its size. The other quantities are unchecked. Measured with Dy alone, in other stacks: about −0.25 V from a 1 nm cap, of which an unknown share reached the interface (Van Elshocht et al., Journal of Vacuum Science and Technology B 27, 209, 2009).", "limits": "There is no silicon channel, gate metal or fixed charge, and the layer was put at the interface by hand. The potentials have no explicit long-range electrostatics. PET-MAD's energies favour large dipoles more than r²SCAN's do, so it probably exaggerates differences between layers. The slab's free faces can set its gap. The melt's height is fixed by an assumed volume for each oxide, which the added thickness mostly repeats.", "note": "This is one small glass. Its step scatters from glass to glass by 0.6 to 1.2 V, depending on the layer, so only the mean of many is a prediction. A state's shares are as our DFT code divides it among the atoms, and another division would give other shares.", "caution": "Some of these results are doubtful; see the notes after them.", "zero_of_the_shifts": "The blank only adds HfO₂ to HfO₂, which should shift nothing, yet its vacuum step lies 0.26 ± 0.05 V from that of the stack with no layer, for an unknown cause. So the zero of these shifts is unsure by about that much, and those from the blank were mostly more negative than the measured ones. This layer's mean shift is negative from the blank and positive from the stack with no layer, so the calculation doesn't show which way it moves a threshold.", "threshold_shift_of_all_cells_V": {"mean": -0.116, "standard_error": 0.074, "cells": 128, "mean_from_the_stack_with_no_layer": 0.149}, "r2SCAN": {"vacuum_step_hafnia_less_silica_eV": -1.428, "slab_gap_eV": 3.831, "highest_filled_state_shares": {"O": 0.95, "Si": 0.04, "Hf": 0.0, "Ta": 0.0, "Dy": 0.01}, "lowest_empty_state_shares": {"O": 0.36, "Si": 0.01, "Hf": 0.04, "Ta": 0.58, "Dy": 0.01}, "threshold_shift_V": -0.468, "largest_force_left_eV_per_angstrom": 0.108, "dopants": {"Dy": {"effective_coordination_number": 5.1, "oxygen_bond_angstrom": 2.247, "share_of_its_oxygens_on_Si": 0.82, "share_of_its_oxygens_on_Hf": 0.12}, "Ta": {"effective_coordination_number": 4.69, "oxygen_bond_angstrom": 1.929, "share_of_its_oxygens_on_Si": 0.29, "share_of_its_oxygens_on_Hf": 0.62}}, "Si_O_Si_bridges": 38, "oxygens_on_one_Si": 20, "O_O_bonds": 0}, "structure_from_the_learned_potentials": {"cell_angstrom": [10.5, 10.5, 30.0], "elements": "O O O O Si Si O Si Si Si Si O O Si O O O O Si O O O Si O O O Si Si O Si Si Si Si O O O O Si O O O Si O Si O O O O Si O O O O O O Si Si O Si O O O O O Si O O O O Si O O Hf O O O O O O O O O O O O O O Hf O Hf O Hf O O Hf O O O O O Hf Hf O Hf O O O O O Hf O Hf Hf Hf O Hf O Hf O Hf O O O O O O Hf Hf Hf O Hf O O O Hf Hf Hf O O O O Hf Hf O O O O Ta O Dy O O O O Dy O O Ta O O Ta Dy O Dy Ta O O O", "tags": "111001101011111101001001001001000101011101111011100000110100111010100101112111121122211222112212121121212222222112221212121211122212112121121112111111111111111111111111", "positions_angstrom": [[10.155, 3.252, 12.732], [0.82, 6.806, 10.309], [0.766, 5.334, 13.946], [1.158, 9.436, 7.536], [10.282, 9.322, 8.342], [6.478, 5.042, 12.41], [6.731, 9.315, 11.998], [3.871, 9.848, 6.85], [1.617, 10.484, 11.844], [7.702, 5.45, 6.802], [3.656, 0.289, 9.734], [4.397, 6.842, 11.157], [1.517, 4.555, 11.43], [0.67, 8.864, 16.198], [5.885, 6.29, 13.304], [8.027, 1.733, 12.58], [6.388, 6.367, 6.603], [4.519, 10.157, 10.936], [8.786, 3.986, 9.195], [4.925, 8.612, 6.68], [10.27, 4.574, 9.414], [4.45, 1.598, 9.172], [5.206, 7.167, 7.364], [9.74, 7.945, 12.237], [5.641, 7.363, 8.928], [8.546, 9.056, 5.762], [4.87, 4.996, 17.228], [4.771, 2.083, 7.659], [7.656, 3.997, 6.068], [1.086, 5.243, 10.031], [1.164, 9.407, 5.924], [3.706, 4.853, 8.259], [9.131, 0.048, 6.166], [4.852, 4.9, 9.394], [3.899, 6.18, 7.323], [8.317, 3.455, 10.63], [9.299, 10.493, 7.795], [8.582, 3.154, 12.219], [4.372, 8.527, 13.091], [5.463, 3.816, 12.415], [9.624, 7.906, 7.882], [0.349, 8.13, 11.087], [10.428, 2.924, 15.744], [8.409, 9.651, 15.743], [2.248, 0.68, 10.491], [0.422, 7.996, 5.516], [0.138, 0.438, 12.282], [6.736, 5.745, 10.943], [5.46, 6.239, 10.088], [3.931, 3.467, 7.427], [6.352, 2.299, 7.526], [4.395, 0.877, 6.616], [0.125, 0.099, 5.459], [2.744, 9.601, 5.666], [4.783, 2.418, 15.436], [5.266, 9.744, 12.306], [9.46, 7.758, 6.246], [1.687, 8.863, 11.704], [7.792, 2.586, 6.873], [8.871, 6.288, 6.026], [7.969, 4.572, 12.953], [8.234, 8.499, 14.589], [6.33, 5.659, 17.254], [8.246, 1.367, 5.883], [4.445, 6.882, 12.778], [8.867, 2.793, 8.084], [2.52, 0.395, 13.174], [2.251, 5.004, 8.958], [7.91, 5.144, 8.408], [1.056, 4.118, 12.911], [3.472, 9.816, 8.438], [10.358, 9.244, 9.951], [1.723, 2.456, 19.153], [8.949, 0.391, 14.804], [1.464, 9.569, 24.538], [0.602, 0.765, 18.882], [8.386, 7.882, 18.856], [9.018, 5.419, 16.053], [5.758, 5.929, 20.474], [6.707, 6.07, 24.541], [10.493, 3.691, 18.486], [2.315, 4.351, 19.542], [1.779, 7.818, 22.722], [9.522, 9.573, 24.489], [9.518, 6.078, 24.496], [1.637, 5.869, 17.166], [3.138, 2.481, 20.837], [5.559, 0.821, 24.11], [4.309, 4.328, 22.528], [8.151, 6.074, 23.019], [5.841, 7.917, 18.799], [4.592, 7.827, 20.416], [4.309, 0.821, 22.523], [7.034, 4.323, 22.725], [7.092, 6.279, 18.99], [7.034, 0.822, 22.725], [3.224, 6.151, 20.943], [4.265, 6.081, 24.486], [7.844, 2.721, 17.033], [8.089, 4.419, 18.956], [5.563, 4.322, 24.113], [4.585, 0.888, 20.42], [7.033, 7.822, 22.728], [4.282, 4.384, 20.393], [1.782, 0.821, 22.721], [9.561, 0.822, 22.535], [9.521, 2.572, 24.49], [6.708, 9.572, 24.541], [1.779, 4.324, 22.716], [2.897, 9.57, 23.005], [4.266, 9.573, 24.478], [9.714, 0.778, 20.409], [1.943, 9.685, 19.214], [0.316, 0.82, 24.116], [9.56, 4.324, 22.536], [5.558, 7.822, 24.114], [8.414, 9.55, 20.864], [0.317, 4.321, 24.117], [8.508, 6.072, 20.876], [0.314, 7.819, 24.12], [3.015, 7.866, 19.148], [1.463, 6.067, 24.539], [0.436, 9.371, 20.492], [1.464, 2.574, 24.532], [7.202, 9.761, 16.803], [5.632, 2.735, 20.406], [2.305, 6.175, 15.2], [2.899, 6.072, 23.008], [8.149, 9.572, 23.017], [4.266, 2.573, 24.477], [7.106, 2.516, 18.931], [6.708, 2.572, 24.537], [0.35, 2.554, 20.719], [3.218, 9.644, 20.895], [8.151, 2.572, 23.016], [9.61, 7.83, 20.466], [2.898, 2.574, 23.003], [4.077, 5.597, 18.539], [8.356, 2.615, 20.786], [9.561, 7.819, 22.535], [0.414, 6.306, 19.843], [9.629, 4.229, 20.356], [7.078, 9.588, 18.813], [4.308, 7.82, 22.525], [2.077, 3.044, 13.551], [8.244, 0.82, 19.021], [4.967, 0.278, 13.549], [9.342, 3.81, 16.892], [5.688, 0.977, 18.437], [9.318, 6.612, 14.235], [3.204, 0.796, 18.889], [3.206, 8.017, 15.324], [3.968, 0.025, 16.164], [3.945, 5.171, 15.936], [0.409, 1.421, 14.33], [3.212, 6.13, 13.405], [2.622, 2.549, 17.24], [2.104, 6.151, 18.897], [5.157, 3.453, 17.888], [5.721, 9.722, 20.45], [3.362, 9.708, 14.644], [8.572, 10.037, 12.745], [1.429, 10.034, 15.268], [4.217, 2.438, 13.407], [4.289, 1.775, 17.068], [9.708, 9.314, 16.668], [1.434, 8.688, 17.578], [0.603, 7.537, 15.259]]}, "structure_after_r2SCAN": {"cell_angstrom": [10.5, 10.5, 30.0], "elements": "O O O O Si Si O Si Si Si Si O O Si O O O O Si O O O Si O O O Si Si O Si Si Si Si O O O O Si O O O Si O Si O O O O Si O O O O O O Si Si O Si O O O O O Si O O O O Si O O Hf O O O O O O O O O O O O O O Hf O Hf O Hf O O Hf O O O O O Hf Hf O Hf O O O O O Hf O Hf Hf Hf O Hf O Hf O Hf O O O O O O Hf Hf Hf O Hf O O O Hf Hf Hf O O O O Hf Hf O O O O Ta O Dy O O O O Dy O O Ta O O Ta Dy O Dy Ta O O O", "tags": "111001101011111101001001001001000101011101111011100000110100111010100101112111121122211222112212121121212222222112221212121211122212112121121112111111111111111111111111", "positions_angstrom": [[10.135, 3.244, 12.712], [0.83, 6.819, 10.295], [0.738, 5.385, 13.868], [1.158, 9.436, 7.536], [10.282, 9.322, 8.342], [6.474, 5.054, 12.384], [6.784, 9.302, 11.974], [3.871, 9.848, 6.85], [1.666, 10.498, 11.866], [7.702, 5.45, 6.802], [3.683, 0.28, 9.734], [4.428, 6.882, 11.124], [1.491, 4.547, 11.402], [0.702, 8.901, 16.193], [5.876, 6.293, 13.284], [7.967, 1.738, 12.502], [6.388, 6.367, 6.603], [4.568, 10.151, 10.918], [8.786, 3.986, 9.195], [4.925, 8.612, 6.68], [10.263, 4.593, 9.392], [4.45, 1.598, 9.172], [5.206, 7.167, 7.364], [9.766, 7.992, 12.2], [5.641, 7.363, 8.928], [8.546, 9.056, 5.762], [4.901, 5.227, 17.058], [4.771, 2.083, 7.659], [7.656, 3.997, 6.068], [1.079, 5.252, 10.012], [1.164, 9.407, 5.924], [3.706, 4.853, 8.259], [9.131, 0.048, 6.166], [4.858, 4.902, 9.392], [3.899, 6.18, 7.323], [8.312, 3.476, 10.624], [9.299, 10.493, 7.795], [8.564, 3.157, 12.209], [4.423, 8.554, 13.084], [5.439, 3.852, 12.319], [9.624, 7.906, 7.882], [0.385, 8.154, 11.062], [10.388, 3.095, 15.597], [8.474, 9.822, 15.65], [2.297, 0.692, 10.518], [0.422, 7.996, 5.516], [0.208, 0.49, 12.315], [6.762, 5.773, 10.931], [5.477, 6.24, 10.075], [3.931, 3.467, 7.427], [6.352, 2.299, 7.526], [4.395, 0.877, 6.616], [0.125, 0.099, 5.459], [2.744, 9.601, 5.666], [4.857, 2.538, 15.268], [5.326, 9.75, 12.288], [9.46, 7.758, 6.246], [1.718, 8.88, 11.695], [7.792, 2.586, 6.873], [8.871, 6.288, 6.026], [7.944, 4.559, 12.944], [8.29, 8.646, 14.526], [6.364, 5.882, 17.087], [8.246, 1.367, 5.883], [4.463, 6.923, 12.736], [8.867, 2.793, 8.084], [2.57, 0.386, 13.205], [2.251, 5.004, 8.958], [7.91, 5.144, 8.408], [1.022, 4.126, 12.881], [3.472, 9.816, 8.438], [10.379, 9.272, 9.948], [1.796, 2.757, 18.935], [9.023, 0.534, 14.698], [1.533, 9.872, 24.332], [0.699, 1.027, 18.686], [8.496, 8.142, 18.657], [9.053, 5.663, 15.982], [5.825, 6.179, 20.242], [6.775, 6.374, 24.335], [10.549, 3.902, 18.299], [2.372, 4.658, 19.32], [1.847, 8.122, 22.515], [9.59, 9.877, 24.282], [9.587, 6.381, 24.29], [1.666, 5.966, 17.023], [3.199, 2.772, 20.622], [5.628, 1.124, 23.904], [4.377, 4.632, 22.322], [8.219, 6.378, 22.813], [5.97, 8.19, 18.635], [4.707, 8.092, 20.223], [4.377, 1.124, 22.317], [7.103, 4.626, 22.519], [7.186, 6.544, 18.783], [7.102, 1.126, 22.519], [3.282, 6.471, 20.715], [4.333, 6.384, 24.28], [7.805, 2.988, 16.873], [8.2, 4.69, 18.752], [5.631, 4.626, 23.907], [4.652, 1.176, 20.232], [7.101, 8.126, 22.522], [4.319, 4.668, 20.174], [1.85, 1.124, 22.515], [9.63, 1.126, 22.329], [9.589, 2.876, 24.284], [6.776, 9.876, 24.335], [1.848, 4.628, 22.51], [2.965, 9.874, 22.799], [4.334, 9.877, 24.272], [9.812, 1.071, 20.211], [2.02, 9.94, 19.05], [0.385, 1.124, 23.91], [9.629, 4.628, 22.33], [5.627, 8.125, 23.908], [8.481, 9.825, 20.643], [0.385, 4.625, 23.911], [8.568, 6.369, 20.669], [0.383, 8.123, 23.913], [3.211, 8.213, 18.903], [1.532, 6.371, 24.333], [0.515, 9.662, 20.326], [1.532, 2.878, 24.326], [7.268, 10.006, 16.686], [5.694, 3.023, 20.245], [2.303, 6.246, 15.081], [2.968, 6.376, 22.802], [8.217, 9.876, 22.811], [4.335, 2.877, 24.271], [7.174, 2.791, 18.795], [6.776, 2.876, 24.331], [0.44, 2.837, 20.526], [3.25, 9.949, 20.704], [8.22, 2.876, 22.81], [9.71, 8.094, 20.255], [2.966, 2.877, 22.797], [4.11, 5.92, 18.321], [8.44, 2.914, 20.598], [9.63, 8.123, 22.329], [0.498, 6.53, 19.704], [9.739, 4.525, 20.163], [7.18, 9.86, 18.701], [4.377, 8.124, 22.319], [2.076, 3.07, 13.515], [8.342, 1.117, 18.838], [5.035, 0.308, 13.512], [9.343, 4.026, 16.756], [5.774, 1.244, 18.305], [9.331, 6.753, 14.123], [3.287, 1.053, 18.695], [3.245, 8.065, 15.332], [4.1, 0.138, 16.142], [3.983, 5.294, 15.757], [0.51, 1.464, 14.378], [3.175, 6.214, 13.291], [2.655, 2.71, 16.987], [2.175, 6.522, 18.676], [5.126, 3.701, 17.766], [5.778, 9.994, 20.296], [3.463, 9.759, 14.668], [8.617, 10.119, 12.674], [1.559, 10.103, 15.4], [4.221, 2.44, 13.269], [4.356, 1.975, 16.922], [9.771, 9.493, 16.574], [1.271, 8.566, 17.675], [0.623, 7.65, 15.166]]}, "notes_on_the_results": {"known_limit": "Where our DFT code holds a lanthanide's 4f shell in the core, it uses pslibrary's PAW files with an added f projector. That projector was set by agreement with VASP, so a repeat in VASP isn't wholly independent. "}, "run_times": ["melt and quench of 2 cells with the learned potential PET-MAD, 64 runs (168 atoms): 2,017 to 6,355 s each on 4 vCPUs (AMD EPYC, Intel Xeon).", "r²SCAN relaxation in our DFT code, 128 runs (168 atoms): 111 to 1,017 s each on 16 vCPUs (AMD EPYC, Intel Xeon).", "HSE06 single point in our DFT code, 4 runs (168 atoms): 610 to 1,222 s each on 16 vCPUs (AMD EPYC, Intel Xeon)."]}